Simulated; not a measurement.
{"formula": "La2Au6Si3", "space_group": "P-62m", "property": "relaxed structure and formation energy", "method": {"name": "r²SCAN", "program": "our DFT code", "known_error": "On alloys and other crystals with few anions or none in our tests, it missed measured formation enthalpies by 0.05 eV per atom and volumes by 1.5% on average. Its competing phases and elements may have used any of our builds. Put on one zero, their energies agreed within 0.13 meV per atom in nine of ten, but about one magnetic run in fifty ended in another state."}, "notes": ["A learned potential took the relaxation's first steps, and DFT finished it. No distortion of lower symmetry was looked for, except any that an order of spins or orbitals brings, so the crystal may be unstable against one.", "The values with spin–orbit coupling rest on a further run, with no atom moved. All the others leave it out. In our tests on six compounds, our DFT code and VASP differed by 0.01 eV per atom on average in the coupling's effect on the formation energy.", "The hull is built from a list of measured and predicted phases of these elements, in the same method. Most of those were relaxed by a learned potential and then loosely by DFT, which in a few left the potential's cell as it was.", "In our tests the cohesive energies of 22 transition metals missed by 0.4 eV per atom on average, and a compound carries its elements' errors in proportion.", "The states at the Fermi level are averaged over about 0.1 eV.", "A label such as Au1 counts that element's sites, in the structure's order.", "The formation energy is relative to double hcp La, fcc Au and diamond Si.", "Our list of phases has no other structure of this formula, so none was compared."], "structure": {"cell": {"a": 7.692, "c": 4.415}, "sites": [["La", "2c", "1/3", "2/3", 0], ["Au", "3f", 0.2115, 0, 0], ["Au", "3g", 0.6685, 0, 0.5], ["Si", "3g", 0.3464, 0, 0.5]], "relaxed_in": "r²SCAN", "before_relaxation": {"source": "a calculated one from the Alexandria database", "space_group": "P-62m", "cell": {"a": 7.754, "c": 4.409}, "sites": [["La", "2c", "1/3", "2/3", 0], ["Au", "3f", 0.2114, 0, 0], ["Au", "3g", 0.6701, 0, 0.5], ["Si", "3g", 0.35, 0, 0.5]]}}, "values": {"formation_energy_eV_per_atom": -0.641, "energy_above_hull_meV_per_atom": 0, "cohesive_energy_eV_per_atom": 4.5, "band_gap_eV": 0.0, "states_at_fermi_level_per_eV_per_atom": 0.41, "unenhanced_sommerfeld_coefficient_mJ_per_K2_per_mol_of_atoms": 0.96, "density_g_per_cm3": 11.33, "volume_Å3_per_atom": 20.57, "magnetic_order": "none", "formation_energy_with_spin_orbit_eV_per_atom": -0.667, "band_gap_with_spin_orbit_eV": 0.0, "states_at_fermi_level_with_spin_orbit_per_eV_per_atom": 0.41, "dimensions_of_bonding": 3, "is_polar": false, "nearest_neighbours_Å": {"Au–Si": 2.44, "La–Au": 3.14}, "neighbours": {"La": "9 Au (3 at 3.14 and 6 at 3.39 Å) and 6 Si at 3.35 Å", "Au1": "2 Si at 2.44 Å (130° apart), 6 Au (2 at 2.82 and 4 at 3.14 Å) and 2 La at 3.14 Å", "Au2": "3 Si (1 at 2.48 and 2 at 2.61 Å), 4 Au at 3.14 Å and 4 La at 3.39 Å", "Si": "5 Au (2 at 2.44, 1 at 2.48 and 2 at 2.61 Å) and 4 La at 3.35 Å"}, "lowest_mixture_of_other_formulas": [{"formula": "LaAu2Si2", "space_group": "I4/mmm", "share_of_atoms": 0.414, "formation_energy_eV_per_atom": -0.693, "structure_is_from": "the Materials Project"}, {"formula": "LaAu4Si2", "space_group": "Cmmm", "share_of_atoms": 0.375, "formation_energy_eV_per_atom": -0.531, "structure_is_by_analogy": true}, {"formula": "La14Au51", "space_group": "P-6", "share_of_atoms": 0.211, "formation_energy_eV_per_atom": -0.712, "structure_is_from": "the Materials Project"}], "energy_above_that_mixture_meV_per_atom": -4}, "notes_on_the_results": {"notes": ["The relaxed crystal is itself among the listed phases, one from Alexandria.", "No lower state came from starting with parallel spins."]}, "run_times": {"relaxation_and_ground_state": ["The learned potential PET-MAD, first guess at the structure, which DFT may not use (11 atoms): 14 s on 4 vCPUs (AMD EPYC).", "Our DFT code, r²SCAN single point, 5 runs (11 atoms): from 14 s (200 k-points, light settings) to 28 s (539 k-points) on 4 vCPUs (AMD EPYC), summing to 1.8 min.", "Our DFT code, r²SCAN relaxation (11 atoms, 225 k-points, 5 steps): 13 s on 16 vCPUs (AMD EPYC).", "Our DFT code, r²SCAN single point with band energies (11 atoms, 225 k-points, bands at 116 k-points): 14 s on 16 vCPUs (AMD EPYC).", "Our DFT code, r²SCAN single point with density of states (11 atoms, 112 k-points, 896-point k-mesh for the density of states): 28 s on 4 vCPUs (AMD EPYC).", "Our DFT code, r²SCAN+SOC single point with density of states (11 atoms, 112 k-points, 896-point k-mesh for the density of states): 28 s on 16 vCPUs (AMD EPYC).", "Together these used 24 vCPU-minutes."]}}